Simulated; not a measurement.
{"formula": "AgCuCdSiS4", "space_group": "I-4", "property": "infrared spectrum", "method": {"name": "r²SCAN, from the harmonic vibrations at Γ and the Born charges", "program": "dft", "known_error": "In our tests of r²SCAN on 200 measured infrared and Raman lines of 41 crystals, half of the frequencies were within 1.6% and nine in ten within 7%, soft ones worst, but no intensity was compared with a measurement."}, "notes": ["By symmetry, the optical modes are 3A, seen in Raman spectra alone; and 6B + 6E, seen in both Raman and infrared spectra.", "Only a few kinds of bond are examined in naming a mode's motion, so it may also stretch others.", "The lines are at their harmonic, transverse frequencies. Stability away from Γ wasn't calculated. Intensities are areas, averaged over directions and for a mole of the formula as it's written. A relative one has the largest as 100, and is null where symmetry forbids the line. Brackets give the direction of the field that is absorbed. Only the main shares of the kinetic energy are given.", "The remaining notes are on the crystal's structure and ground state.", "r²SCAN puts Cu's and Ag's filled d levels too high, so such a compound's gap is typically 0.6 to 1.1 eV too narrow, and can close."], "values": {"infrared_active_lines": 12, "strongest_line_cm-1": 476, "its_intensity_km_per_mol": 1248, "total_intensity_km_per_mol": 2470, "highest_polar_longitudinal_frequency_cm-1": 523, "lines": [{"frequency_cm-1": 46, "symmetry": "E (⊥ c)", "relative_intensity": 0, "raman_active": true, "kinetic_energy": "Cd 41%, Ag 37%"}, {"frequency_cm-1": 59, "symmetry": "B (∥ c)", "relative_intensity": 0, "raman_active": true, "kinetic_energy": "Ag 62%, Cu 22%"}, {"frequency_cm-1": 83, "symmetry": "B (∥ c)", "relative_intensity": 0, "raman_active": true, "kinetic_energy": "Cd 61%, Cu 20%"}, {"frequency_cm-1": 94, "symmetry": "E (⊥ c)", "relative_intensity": 0, "raman_active": true, "kinetic_energy": "Cu 56%, Ag 27%"}, {"frequency_cm-1": 160, "symmetry": "B (∥ c)", "relative_intensity": 6, "raman_active": true, "kinetic_energy": "S 41%, Cu 36%"}, {"frequency_cm-1": 172, "symmetry": "E (⊥ c)", "relative_intensity": 24, "raman_active": true, "kinetic_energy": "S 44%, Cd 18%, Cu 16%"}, {"frequency_cm-1": 245, "symmetry": "E (⊥ c)", "relative_intensity": 4, "raman_active": true, "kinetic_energy": "S 84%"}, {"frequency_cm-1": 258, "symmetry": "A", "relative_intensity": null, "raman_active": true, "kinetic_energy": "S 100%"}, {"frequency_cm-1": 279, "symmetry": "E (⊥ c)", "relative_intensity": 14, "raman_active": true, "kinetic_energy": "S 81%"}, {"frequency_cm-1": 284, "symmetry": "A", "relative_intensity": null, "raman_active": true, "kinetic_energy": "S 100%"}, {"frequency_cm-1": 289, "symmetry": "B (∥ c)", "relative_intensity": 5, "raman_active": true, "kinetic_energy": "S 84%"}, {"frequency_cm-1": 304, "symmetry": "B (∥ c)", "relative_intensity": 1, "raman_active": true, "kinetic_energy": "S 91%"}, {"frequency_cm-1": 384, "symmetry": "A", "relative_intensity": null, "raman_active": true, "kinetic_energy": "S 100%"}, {"frequency_cm-1": 476, "symmetry": "E (⊥ c)", "relative_intensity": 100, "raman_active": true, "kinetic_energy": "Si 61%, S 39%", "motion": "stretches Si–S"}, {"frequency_cm-1": 497, "symmetry": "B (∥ c)", "relative_intensity": 43, "raman_active": true, "kinetic_energy": "Si 64%, S 36%", "motion": "stretches Si–S"}]}, "structure": {"cell": {"a": 5.555, "c": 10.663}, "sites": [["Ag", "2a", 0, 0, 0], ["Cu", "2b", 0, 0, 0.5], ["Cd", "2c", 0, 0.5, 0.25], ["Si", "2d", 0, 0.5, 0.75], ["S", "8g", 0.1992, 0.2644, 0.6291]], "relaxed_in": "r²SCAN", "starting_structure": "a calculated one from the Open Quantum Materials Database"}, "ground_state": {"method": "r²SCAN", "program": "dft", "energy_above_hull_meV_per_atom": 11, "magnetic_order": "none"}, "notes_on_the_results": {"notes": ["The Born charges, as means over directions and each element's atoms, are 0.98 for Ag, 0.75 for Cu, 2.37 for Cd, 2.99 for Si and −1.77 for S. A line's dipole needn't follow from the mean Born charges, since their principal values run from 1.75 to 2.68 for Cd and from −2.77 to −1.10 for S."]}, "run_times": {"this_property": ["r²SCAN DFPT Γ-point phonons, permittivity and Born charges with their ground state (8 atoms, 128 k-points, further k-points of its own for the field's response): 43 s on 16 vCPUs (AMD EPYC)."]}}